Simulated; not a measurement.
{"formula": "Cu5Al2", "space_group": "Cccm", "property": "plasma frequency and Fermi velocity", "method": {"name": "r²SCAN", "program": "The DFT code and BoltzTraP2 26.3.1", "known_error": "In our tests on 28 metals, its plasma frequencies missed the measured ones by 13% in the median and were mostly too high, most of all in the magnets Fe and FeSn, at 1.7 and 2.6 times the measured."}, "notes": ["BoltzTraP2 interpolated the bands from 3505 irreducible k-points. The sums over the Fermi surface are at 300 K, without spin–orbit coupling. The plasma frequency is Drude's, unscreened. All electrons are taken to have one mean free path λ, which isn't calculated. Correlations that make electrons heavier are left out."], "values": {"plasma_frequency_eV": 7.69, "rms_fermi_velocity_1e5_m_per_s": 9.8, "resistivity_times_mean_free_path_1e-16_ohm_m2": 8.48, "lowest_plasma_frequency_eV": 7.13, "highest_plasma_frequency_eV": 8.37, "resistivity_times_mean_free_path_along_best_axis_1e-16_ohm_m2": 7.25, "resistivity_times_mean_free_path_along_worst_axis_1e-16_ohm_m2": 9.88}, "structure": {"cell": {"a": 6.103, "b": 11.123, "c": 5.202}, "sites": [["Cu", "4a", 0, 0, 0.25], ["Cu", "8h", 0, 0.2298, 0.25], ["Cu", "8l", 0.2179, 0.3783, 0], ["Al", "8l", 0.1933, 0.6036, 0]], "relaxed_in": "r²SCAN", "starting_structure": "a calculated one from the Alexandria database"}, "ground_state": {"method": "r²SCAN", "program": "dft", "energy_above_hull_meV_per_atom": 71, "magnetic_order": "none"}, "notes_on_the_results": {"notes": ["The plasma frequency is 8.37 eV along c, 7.52 along a and 7.13 along b, with a root mean square of 7.69. On their own k-mesh, these sums have 0.30 states per eV and atom at the Fermi level.", "The resistivity times λ is 7.25 × 10⁻¹⁶ Ω m² along c, 8.71 along a and 9.88 along b, with a harmonic mean of 8.48.", "The remaining notes are on the crystal's structure and ground state.", "The crystal's relaxation began in space group C2/c with 14 atoms in the primitive cell, and ended within 0.03 Å of the higher symmetry of space group Cccm."]}, "run_times": {"this_property": ["r²SCAN single point with band energies, 14 runs (14 atoms, 256 k-points): from 7 s (bands at 80 k-points) to 61 s (bands at 320 k-points) on 16 vCPUs, summing to 7.4 min.", "BoltzTraP2, band interpolation and Boltzmann transport, 4 runs (14 atoms): from 15 s (6 bands, 80 irreducible k-points) to 28 s (7 bands, 1,331 irreducible k-points) on 4 vCPUs (AMD EPYC), summing to 75 s.", "BoltzTraP2, band interpolation and Boltzmann transport (14 atoms, 7 bands, 3,505 irreducible k-points): 1.9 min on 32 vCPUs (AMD EPYC).", "Together these used 3.1 vCPU-hours."]}}